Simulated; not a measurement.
{"formula": "CsLiHgS2", "space_group": "Cmme", "property": "point defect", "of": {"defect": "Ba on Cs's site"}, "method": {"name": "r²SCAN+rVV10 supercell at one k-point, searched from several starting structures in PBEsol, corrected for its size, and set against HSE06's band edges", "program": "VASP 6.6.1, with our DFT code for the band edges and the permittivity, and pydefect 0.10.1 for the correction"}, "notes": ["Charges from +1 to −1 were calculated, in a supercell of 50 atoms whose images lie 9.9 Å apart. There, at one mean-value k-point, away from Γ, VASP relaxed 13 defect structures with PBEsol, and then, with r²SCAN+rVV10, the best at each charge that the defect held. A relaxation stops, often at its first step in the second functional, once it is predicted to gain under 4 meV more in the first or 8 meV in the second, and that gain is counted. One that runs out of steps may have up to 50 meV left. The size correction (after Kumagai and Oba) uses a static permittivity of 7.2 to 9.1 by axis.", "The remaining notes are on the crystal's structure and ground state.", "The gap in r²SCAN+rVV10 is typically 20 to 30% too narrow, by our tests.", "With spin–orbit coupling a gap in r²SCAN+rVV10 is usually too narrow, so it needn't be nearer the real one than the gap without."], "caution": "Some of these results are doubtful; see the notes after them.", "structure": {"cell": {"a": 6.146, "b": 14.265, "c": 6.137}, "sites": [["Cs", "4g", 0, 0.25, 0.26], ["Li", "4a", 0.25, 0, 0], ["Hg", "4d", 0, 0, 0.5], ["S", "8m", 0, 0.1057, 0.7886]], "relaxed_in": "r²SCAN+rVV10", "starting_structure": "a guess, made by putting other elements into another crystal's structure, and relaxing or resizing it with learned potentials"}, "values": {"host_band_gap_eV": 3.49, "stable_charges": null, "transition_levels": [{"charges": "+1/0", "above_valence_band_eV": null, "below_conduction_band_eV": null}, {"charges": "0/-1", "above_valence_band_eV": null, "below_conduction_band_eV": null}], "formation_energy_with_fermi_level_at_valence_band_top_eV": {"+1": -0.65, "0": null, "-1": 4.55}, "formation_energy_with_fermi_level_in_mid_gap_eV": null, "growth_for_these_energies": {"favours_the_defect": "most", "chemical_potentials_from_elements_at_0_K_eV": {"Ba": -4.14, "Cs": -1.96}, "in_equilibrium_with": ["elemental Hg", "solid Li₂S from the Materials Project", "solid Ba₂HgS₃ from the Materials Project"]}, "unpaired_electrons": {"+1": 0, "0": 1, "-1": 0}}, "ground_state": {"method": "r²SCAN+rVV10", "program": "our DFT code", "energy_above_hull_meV_per_atom": 0, "magnetic_order": "none"}, "notes_on_the_results": {"notes": ["Aligned by the mean electrostatic potential, HSE06's valence-band top lies 0.43 eV below r²SCAN+rVV10's, and its conduction-band bottom 0.18 eV above r²SCAN+rVV10's, whose gap is 2.88 eV with the supercell's settings. These values leave out spin–orbit coupling, which narrows the ground state's gap by 0.20 eV. Unless it is said below, a deep level stays put while those edges move, so its depth changes by that edge's shift.", "The charges' crossing (+1/−1) lies 2.60 eV above the valence-band top.", "At a charge of +1, it has 8 S at 3.49 to 3.63 Å, 2 Hg at 3.81 Å, 4 Li at 4.25 to 4.32 Å and 2 Cs at 4.30 to 4.34 Å, where Cs had 8 S at 3.55 to 3.84 Å, 2 Hg at 3.86 Å, 4 Li at 4.20 Å and 2 Cs at 4.26 Å. At a charge of −1, it has 8 S at 2.98 to 3.77 Å, 2 Hg at 3.59 to 3.82 Å, 4 Li at 4.07 to 4.27 Å and 2 Cs at 4.24 to 4.26 Å, where Cs had 8 S at 3.55 to 3.84 Å, 2 Hg at 3.86 Å, 4 Li at 4.20 Å and 2 Cs at 4.26 Å, and 2 Hg atoms have moved 0.8 to 0.9 Å off their sites. At a charge of 0 the defect has the localised electron. 35% of its orbital is on one Hg, with 45% in all on two S nearby. The Hg's 2 bonds to S, of 2.35 Å, lengthen by 0.30 Å. The angle between those two bonds closes from 177° to 168°.", "The following capture's numbers are only for information, and aren't settled, since the energy of one of its two charges isn't. At a charge of 0 the defect can capture a hole from the valence-band top, which frees 2.27 eV. The atoms then move, by 6.4 amu^½ Å in mass-weighted distance, and give 1.05 eV to phonons, so the emission peaks at 1.22 eV. Of that relaxation, 0.16 eV is the correction for the cell's size, mostly for the ions' polarisation beyond it. The motion and its forces are only those within the cell. By the forces that set off that motion, the phonons' mean energy is 27 meV, and so the Huang–Rhys factor is 39. That makes the band 0.39 eV wide at half its height in the cold, and 0.57 eV at 300 K. The two states' parabolas cross 0.36 eV up, which is the classical barrier to capture without light. Any error in HSE06's gap passes into these energies.", "At a charge of 0 the electron is loosely trapped. In our tests such ones came out up to 1.1 eV deeper than in HSE06, so that charge's energy and levels aren't settled. That charge may be the lowest in mid-gap, so the energy there isn't settled.", "These numbers aren't settled, and are only for information. The charges that came out stable are +1, 0 and −1. With the Fermi level at the valence-band top, the formation energy came out at 1.62 eV at a charge of 0. A localised carrier's energy is from an orbital of the distorted cell without it, and moves with its band edge from r²SCAN to HSE06. Counted from the valence-band top, the runs put the level (+1/0) at 2.27 eV and the level (0/−1) at 2.94 eV. In mid-gap the formation energy came out at 1.09 eV.", "With the Fermi level less than 0.65 eV above the valence-band top its energy is below zero, so it would form until it had pushed the Fermi level back.", "Only the nearest neighbours are listed, so longer bonds may be left out. HSE06 often makes so wide a gap too narrow, by a few tenths of an eV or, in the widest, by over 2 eV, so levels may lie further from one edge or both than is given, and one just inside the true gap may be missed. The edges' error also passes into the formation energies of charged states, and of those with a shallow or localised carrier.", "The remaining notes are on the crystal's structure and ground state.", "Learned potentials relaxed some other structures of this formula and put them higher, and DFT didn't calculate them, so one may still be lower."], "on_the_method": {"known_error": "Twenty donors' levels were 0.15 eV from measured ones on average, but the seven deeper than 0.1 eV were 0.4 off and the worst 1.4; formation energies were 0.5 eV off for Schottky and Frenkel pairs, nearly all in halides, and a like calculation of neutral oxygen vacancies was 0.8 eV off."}}, "run_times": {"this_property": ["Our DFT code, r²SCAN single point, 2 runs (10 atoms): 8 s (36 k-points) and 15 s (144 k-points) on 4 vCPUs (Intel Xeon).", "Our DFT code, r²SCAN single point with band energies, 4 runs (10 atoms): from 5 s (90 k-points, bands at 4 k-points) to 22 s (36 k-points, bands at 64 k-points) on 4 vCPUs, summing to 54 s.", "Our DFT code, HSE06 single point with band energies (10 atoms, 36 k-points, bands at 4 k-points): 46 s on 16 vCPUs (AMD EPYC).", "Our DFT code, r²SCAN DFPT Γ-point phonons, permittivity and Born charges with their ground state (10 atoms, 36 k-points, further k-points of its own for the field's response): 15 s on 16 vCPUs (AMD EPYC).", "pydefect, finite-size charge corrections, 18 runs: 1 to 4 s each on 4 vCPUs (AMD EPYC), summing to 40 s.", "Its runs, timed or not, include those on the perfect crystal, and any on an element, but not those behind its hull of competing phases."]}}